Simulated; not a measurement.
{"property": "core-level binding energies and their shifts (XPS)", "surface": "dried amorphous SiO₂, with strained, exposed Si and 1.4 free OH per nm²", "species": "CO2 (carbon dioxide), after a reaction on the surface. 1 of its O is bonded to 1 Si of the surface; its C is bonded to 1 O of the surface. It has gone into one of the slab's bonds. Within the slab 1 Si–O bond opened and 1 Si–O bond formed.", "series": ["Core levels of the products of the adsorption of oxidants on dried amorphous SiO₂, with strained, exposed Si and 1.4 free OH per nm², changing the oxidant", "Core levels of the products of the adsorption of CO2 on amorphous SiO₂, changing how the surface is ended"], "slab": "The slab was cut from a glass that the learned potential PET-MAD-S 1.6 quenched from the melt, and that r²SCAN+rVV10 relaxed to zero stress. Its lower part is held, and the cut bonds there are capped with H or OH. That potential chose which silanols to condense, and annealed the top, and r²SCAN+rVV10 then chose among several forms. Here its cell has 60 O, 29 Si, 8 H and C in all, on 1.45 nm², which makes 0.69 of the added species per nm². This is one patch of 1.5 nm² of one glass, whose sites differ from each other and from other patches'. It has strained small rings, and hollows about 5 Å deep. Its two silanols are a vicinal pair, with no hydrogen bond. One top Si is strongly flattened, and may be unusually reactive. The clean face is metastable, as a rearranged form of a slab of 95 atoms lies about 2.4 eV lower in r²SCAN+rVV10.", "definition": "A binding energy is the energy that takes one electron out of that atom's core shell, with the other electrons relaxed and the nuclei held, as in the main line of an X-ray photoelectron spectrum (XPS). It counts from the clean face's vacuum level, with the substrate's own lines held where they are on the clean face, as spectra are aligned in practice. A measured spectrum counts from the sample's Fermi level, and so lies several eV lower, so it's the distances between the lines here, the substrate's included, that compare with one. A shift is this line less the other, so that a positive one is a higher binding energy. Its initial-state part is the change in the depth of the shell's Kohn–Sham level without a hole, and its final-state part is the rest, which is negative where the hole is better screened. Satellites, multiplets and vibrations are left out.", "method": "Plane-wave PAW DFT in VASP 6.6.1, in r²SCAN, HSE06 and PBEsol, all on that one structure, with a cutoff of 450 eV, real-space projectors, Gaussian smearing of 0.05 eV, the Γ point, and the Coulomb kernel cut off across the vacuum. The PAW files are O, Si_GW, H and C. Each energy is the difference of two self-consistent total energies, with and without the hole (ΔSCF). The hole is spherical and has no spin, and the rest of the core is frozen. The runs have no spin. The electron leaves the slab. Our own classical correction turns the thin slab, with a hole in every cell, into a thick solid with one hole. It treats the hole as a charge in a layered dielectric (after Komsa and Pasquarello, Phys. Rev. Lett. 110, 095505, 2013), whose permittivity is the slab's own answer to a field in r²SCAN. With a hole the bands' fillings are held, with few or no empty bands, so VASP's warnings of too few bands and of their order are expected. The energy is minimised until a step gains under 3 meV, or for at most 16 steps (twice, if those still gain over 30), in PBEsol from the ground state's orbitals, and then in each other functional from the last one's. That aims at the state which grows out of the ground state, though where the hole pulls an empty level down, electrons can drift into it. Charges are Bader's, from critic2, and count the hole's own. They're only a rough guide to a shift, since a hole makes its atom's basin swell, and the border between two atoms of one element moves easily. So a species' gain of Bader electrons overstates what the hole draws from the slab, most of all where its atom is bonded to the surface. A bond here is a distance within about 0.4 Å of the sum of two covalent radii.", "scale": "The calculation gives only differences, so each functional is made to match one measured line of each element, which no shift depends on: O 1s at 539.9 eV in H2O gas (as given by Ozaki et al., 2016); C 1s at 290.84 eV in CH4 gas (as given by Wang and Chong, 2025); Si 2p3/2 at 107.1 eV in SiH4 gas (our estimate from the 107.3 eV that Ozaki et al., 2016 give for Si 2p, which we take for the doublet's centre).", "known_errors": "Our lab check was on OH, water and small molecules on oxides, half of them on TiO₂. r²SCAN missed 14 measured shifts between two lines of one element in one sample by 0.30 eV on average, or 11% of their mean size (HSE06 by 0.31 eV and PBEsol by 0.29 eV), and by 1.1 at most, and had the right sign in 14 of the 14 of 0.2 eV or more. It missed 4 distances between lines of unlike elements by 0.34 eV on average, or 0.16% (HSE06 by 0.26 eV and PBEsol by 0.53 eV), and by 0.5 at most. That met our own marks. It had no case like this one, with such a species on this sort of substrate, so these values' errors may be larger. On the molecules by which we chose the PAW files, r²SCAN's shifts differed on average from those of all-electron PySCF, whose whole core relaxes, by 0.03 eV for O (2%; 8 molecules; 0.05 eV in the final-state part alone), 0.05 eV for C (1%; 10 molecules; 0.03 eV in the final-state part alone) and 0.18 eV for Si (7%; 6 molecules; 0.11 eV in the final-state part alone). In tests on a few insulators and semiconductors, a line moved by 0.03 eV on average and 0.16 at most with the holes twice as far apart, at the same coverage (21 holes, in PBEsol); by 0.03 eV on average and 0.10 at most with a thicker slab (9 holes, in PBEsol); by 0.01 eV on average and 0.08 at most with a finer k-mesh (15 holes, in PBEsol); by 0.03 eV on average and 0.13 at most with a cutoff of 600 eV and exact projectors (9 holes, in r²SCAN). Between our thin slabs of one compound, the distance of the substrate's own lines from each other varies by up to about 0.4 eV (0.7 in SrTiO₃). No shift of a surface species from a free molecule was checked against measurements, and such a one also has the error of the face's vacuum level. The lines are for this coverage, and include the field of the species in the other cells. In three PBEsol tests outside metals, a quarter of the coverage moved a line by 0.14 to 0.37 eV, or 14 to 27% of the species' change to the vacuum level. A line also depends on its structure: bonds 0.02 Å shorter moved one molecule's Hf 4f by 0.22 eV.", "substrate": {"about": "Its own lines are of a hole on one atom near the clean slab's middle, which is only 5 Å under its outermost atoms, moved by their initial-state shifts to the mean of that element's atoms there.", "binding_energy_eV": {"Si 2p3/2": {"r²SCAN": 108.81, "HSE06": 108.85, "PBEsol": 108.57}, "O 1s": {"r²SCAN": 538.17, "HSE06": 538.16, "PBEsol": 538.18}}, "standard_deviation_of_those_atoms'_levels_in_r²SCAN_eV": {"Si": 0.18, "O": 0.16}, "electronic_permittivity_in_the_slab's_middle_in_r²SCAN": 2.3, "change_of_the_vacuum_level_from_the_clean_face's_in_r²SCAN_eV": 0.5}, "lines": [{"line": "O 1s", "atom": "O1", "which_is": "O in CO2, bonded to C, and to Si of the surface", "atoms_like_it_with_itself": 1, "bond_lengths_ang": {"C": [1.34], "surface Si": [1.66]}, "height_over_the_clean_face's_outermost_heavy_atom_ang": -0.1, "binding_energy_eV": {"r²SCAN": 539.0, "HSE06": 539.01, "PBEsol": 538.98}, "shifts": [{"from": "the substrate's own line", "eV": {"r²SCAN": 0.83, "HSE06": 0.85, "PBEsol": 0.8}, "initial-state_part_in_r²SCAN_eV": 0.61, "final-state_part_in_r²SCAN_eV": 0.22}, {"from": "free CO2's O bonded to C", "eV": {"r²SCAN": -2.44, "HSE06": -2.42, "PBEsol": -2.44}, "initial-state_part_in_r²SCAN_eV": -0.78, "final-state_part_in_r²SCAN_eV": -1.66}], "in_r²SCAN": {"bader_charge_without_and_with_the_hole_e": [-1.38, -0.77], "species'_gain_of_bader_electrons_with_the_hole": 0.29, "correction_for_the_hole's_images_already_included_eV": 2.28}}, {"line": "C 1s", "atom": "C2", "which_is": "C in CO2, bonded to 2 O, and to O of the surface", "atoms_like_it_with_itself": 1, "bond_lengths_ang": {"O": [1.2, 1.34], "surface O": [1.35]}, "height_over_the_clean_face's_outermost_heavy_atom_ang": 0.1, "doubt": "Its energy was slow to settle, probably as electrons drifted into a level that the hole pulls down. So every functional's value may include some or all of that transfer, and a measured line may be split, or lie higher. ", "binding_energy_eV": {"r²SCAN": 296.4, "HSE06": 296.67, "PBEsol": 296.16}, "shifts": [{"from": "free CO2's C bonded to 2 O", "eV": {"r²SCAN": -1.23, "HSE06": -1.24, "PBEsol": -1.22}, "initial-state_part_in_r²SCAN_eV": 0.76, "final-state_part_in_r²SCAN_eV": -1.99}], "in_r²SCAN": {"bader_charge_without_and_with_the_hole_e": [2.3, 1.03], "species'_gain_of_bader_electrons_with_the_hole": 0.78, "correction_for_the_hole's_images_already_included_eV": 2.3}}, {"line": "O 1s", "atom": "O3", "which_is": "O in CO2, bonded to C", "atoms_like_it_with_itself": 1, "bond_lengths_ang": {"C": [1.2]}, "hydrogen_bonds": ["accepted from O, 1.95 Å from the H"], "height_over_the_clean_face's_outermost_heavy_atom_ang": 0.2, "binding_energy_eV": {"r²SCAN": 538.04, "HSE06": 538.03, "PBEsol": 538.05}, "shifts": [{"from": "the substrate's own line", "eV": {"r²SCAN": -0.13, "HSE06": -0.13, "PBEsol": -0.12}, "initial-state_part_in_r²SCAN_eV": -0.37, "final-state_part_in_r²SCAN_eV": 0.24}, {"from": "free CO2's O bonded to C", "eV": {"r²SCAN": -3.41, "HSE06": -3.39, "PBEsol": -3.37}, "initial-state_part_in_r²SCAN_eV": -1.76, "final-state_part_in_r²SCAN_eV": -1.65}], "in_r²SCAN": {"bader_charge_without_and_with_the_hole_e": [-1.2, -0.66], "species'_gain_of_bader_electrons_with_the_hole": 0.29, "correction_for_the_hole's_images_already_included_eV": 2.32}}, {"line": "Si 2p3/2", "atom": "Si4", "which_is": "surface Si bonded to 3 O, and to O of the species", "atoms_like_it_with_itself": 1, "bond_lengths_ang": {"O": [1.59, 1.61, 1.64], "species O": [1.66]}, "height_over_the_clean_face's_outermost_heavy_atom_ang": -1.3, "binding_energy_eV": {"r²SCAN": 108.73, "HSE06": 108.79, "PBEsol": 108.5}, "shifts": [{"from": "the substrate's own line", "eV": {"r²SCAN": -0.08, "HSE06": -0.06, "PBEsol": -0.07}, "initial-state_part_in_r²SCAN_eV": -0.32, "final-state_part_in_r²SCAN_eV": 0.24}], "in_r²SCAN": {"bader_charge_without_and_with_the_hole_e": [3.22, 3.48], "correction_for_the_hole's_images_already_included_eV": 2.19}}, {"line": "O 1s", "atom": "O5", "which_is": "surface O bonded to Si, and to C of the species", "atoms_like_it_with_itself": 1, "bond_lengths_ang": {"Si": [1.65], "species C": [1.35]}, "height_over_the_clean_face's_outermost_heavy_atom_ang": 0.1, "binding_energy_eV": {"r²SCAN": 538.97, "HSE06": 539.0, "PBEsol": 538.97}, "shifts": [{"from": "the substrate's own line", "eV": {"r²SCAN": 0.8, "HSE06": 0.84, "PBEsol": 0.8}, "initial-state_part_in_r²SCAN_eV": 0.56, "final-state_part_in_r²SCAN_eV": 0.24}], "in_r²SCAN": {"bader_charge_without_and_with_the_hole_e": [-1.37, -0.77], "correction_for_the_hole's_images_already_included_eV": 2.28}}, {"line": "O 1s", "atom": "O6", "which_is": "surface O bonded to 3 Si", "atoms_like_it_with_itself": 1, "bond_lengths_ang": {"Si": [1.71, 1.71, 2.01]}, "height_over_the_clean_face's_outermost_heavy_atom_ang": -3.7, "binding_energy_eV": {"r²SCAN": 539.04, "HSE06": 539.04, "PBEsol": 538.98}, "shifts": [{"from": "the substrate's own line", "eV": {"r²SCAN": 0.87, "HSE06": 0.88, "PBEsol": 0.8}, "initial-state_part_in_r²SCAN_eV": 1.35, "final-state_part_in_r²SCAN_eV": -0.48}], "in_r²SCAN": {"bader_charge_without_and_with_the_hole_e": [-1.66, -0.98], "correction_for_the_hole's_images_already_included_eV": 2.02}}, {"line": "Si 2p3/2", "atom": "Si7", "which_is": "surface Si bonded to 5 O", "atoms_like_it_with_itself": 1, "bond_lengths_ang": {"O": [1.68, 1.69, 1.73, 1.74, 2.01]}, "height_over_the_clean_face's_outermost_heavy_atom_ang": -2.0, "binding_energy_eV": {"r²SCAN": 109.55, "HSE06": 109.65, "PBEsol": 109.28}, "shifts": [{"from": "the substrate's own line", "eV": {"r²SCAN": 0.74, "HSE06": 0.8, "PBEsol": 0.71}, "initial-state_part_in_r²SCAN_eV": 0.92, "final-state_part_in_r²SCAN_eV": -0.18}], "in_r²SCAN": {"bader_charge_without_and_with_the_hole_e": [3.21, 3.29], "correction_for_the_hole's_images_already_included_eV": 2.09}}], "agreement_of_the_functionals": {"shifts_whose_sign_they_agree_on": 8, "shifts_whose_sign_they_disagree_on": 0, "other_shifts_within_0.1_eV_of_zero_in_one_or_more": 1, "their_mean_span": "0.04 eV, or 3% of the shifts' mean size"}, "clean_face's_top_atoms'_binding_energies_in_r²SCAN_eV": ["O bonded to H and Si, 0.3 Å deep: 538.64", "Si bonded to 4 O, 1.1 Å deep: 109.34", "O bonded to 2 Si, 1.6 Å deep: 537.91"], "structure": {"about": "In Å, with z along the outward normal. The atoms with lines are numbered, and the rest of the species and the slab's nearest atoms follow.", "cell_ang": [[12.048, 0.0, 0.0], [-0.184, 12.041, 0.0], [0.0, 0.0, 21.0]], "atoms": ["O1 0.00 0.00 0.00", "C2 -0.34 1.29 0.17", "O3 -1.46 1.68 0.34", "Si4 -0.62 -1.00 -1.17", "O5 0.74 2.10 0.17", "O6 -3.62 -5.29 -3.60", "Si7 -2.66 -5.56 -1.86", "O -2.20 -1.16 -1.05", "O 0.11 -2.42 -0.96", "O -0.19 -0.27 -2.58", "Si 1.45 2.54 -1.26", "O -1.57 -6.83 -1.90", "O -3.25 -4.25 -0.97", "Si -4.54 -6.65 -4.07", "Si -4.09 -3.69 -4.00", "O -4.02 -6.52 -1.38", "O -1.41 -4.48 -2.40", "H -3.29 1.03 0.16", "H -0.42 -3.21 -1.17", "O -5.85 -6.36 -3.18", "O -1.40 -5.08 -4.89", "O -2.67 -2.95 -4.16", "O 0.31 3.39 -2.05", "O -3.62 -7.90 -3.70", "O 1.90 1.15 -1.99", "O -5.07 -3.82 -5.25", "O -4.93 -3.14 -2.78", "O 2.73 3.47 -0.94", "Si -1.31 -3.83 -3.85", "O -4.75 -6.77 -5.67", "O -4.06 0.52 -0.13"]}, "run_times": ["the ground state of a slab in VASP, in PBEsol and then r²SCAN and then HSE06, with its answer to a field (98 atoms): 647 s on 16 vCPUs (AMD EPYC).", "a core hole of a slab in VASP, in PBEsol and then r²SCAN and then HSE06, 7 runs (98 atoms): 399 to 643 s each on 16 vCPUs (AMD EPYC)."]}